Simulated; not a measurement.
{"formula": "VO(H2PO4)2", "space_group": "P4/ncc", "property": "altermagnetism and spin splitting", "method": {"name": "r²SCAN+U (U = 1 eV on V)", "program": "dft", "known_error": "Its classing of a given order agreed with a second analysis for all 137 antiferromagnets in our tests, so it is as sure as the calculated order and structure."}, "notes": ["These values belong to the calculated collinear order, which may well not be the real one, and another order would have others.", "The remaining notes are on the crystal's structure and ground state.", "r²SCAN+U can choose the wrong magnetic order, or give one to a crystal that really has none.", "A U can give moments to a compound with one d electron that really has none, as it does the metal SrVO₃, and VO₂, whose ions really pair."], "caution": "Some of these results are doubtful; see the notes after them.", "values": {"is_altermagnet": false, "largest_spin_moment_within_a_sphere_μB": 0.73, "best_other_order_less_best_altermagnet_meV_per_magnetic_atom": -0.3}, "structure": {"origin_choice": 2, "cell": {"a": 8.981, "c": 7.835}, "sites": [["V", "4c", 0.25, 0.25, 0.1985], ["H", "16g", 0.078, 0.7125, 0.0554], ["P", "8f", 0.5402, 0.4598, 0.25], ["O", "4c", 0.25, 0.25, 0.4931], ["O", "16g", 0.0731, 0.1239, 0.7424], ["O", "16g", 0.1141, 0.6138, 0.0874]], "relaxed_in": "r²SCAN+U (U = 1 eV on V)", "starting_structure": "a measured one from the Crystallography Open Database"}, "ground_state": {"method": "r²SCAN+U", "program": "dft", "energy_above_hull_meV_per_atom": 0, "magnetic_order": "antiferromagnetic", "kind_of_order_is_decided_in_this_method": false}, "notes_on_the_results": {"notes": ["In the calculated order, spins are parallel out to 3.92 Å, and opposed in all of the V–V pairs at 6.40 Å and in all at 7.07 Å. The real crystal's pattern can be another.", "It isn't an altermagnet, since an inversion takes one spin's atoms to the other's, which makes the two spins' bands the same at every k-point. Of the orders that were searched, the best altermagnet lies within 0.5 meV per V of it, which is too close to rank. That compares the best order of each sort on the structure and k-points of the search's rougher runs, and so leaves out what each gains by relaxing.", "The remaining notes are on the crystal's structure and ground state.", "The magnetic order is undecided, since the lowest states are too close to rank with confidence."]}}